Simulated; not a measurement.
{"formula": "BiPd2O4", "space_group": "P-1", "property": "relaxed structure and formation energy", "method": {"name": "r²SCAN", "program": "dft", "known_error": "On oxides and halides in our tests, it missed measured formation enthalpies by 0.07 eV per atom and volumes by 1% on average. Its competing phases and elements may have used one too. Put on one zero, their energies agreed within 0.13 meV per atom in nine of ten, but about one magnetic run in fifty ended in another state."}, "notes": ["A learned potential took the relaxation's first steps, and DFT finished it. No distortion of lower symmetry was looked for, except any that an order of spins or orbitals brings, so the crystal may be unstable against one.", "The values with spin–orbit coupling rest on a further run, with no atom moved. All the others leave it out. In our tests on four compounds of Pb, formation energies lay 0.12 eV per atom below measured enthalpies on average without the coupling, and 0.03 below with it.", "The hull is built from a list of measured and predicted phases of these elements, in the same method. Most of those were relaxed by a learned potential and then loosely by DFT, which in a few left the potential's cell as it was.", "In our tests the cohesive energies of 22 transition metals missed by 0.4 eV per atom on average, and a compound carries its elements' errors in proportion.", "Without spin–orbit coupling, which lowers free atoms of Tl, Pb, Bi and Po, the cohesive energy is too high.", "A label such as Pd1 counts that element's sites, in the structure's order."], "caution": "Some of these results are doubtful; see the notes after them.", "values": {"formation_energy_eV_per_atom": -0.861, "energy_above_hull_meV_per_atom": 0, "cohesive_energy_eV_per_atom": 3.98, "band_gap_eV": 0.0, "states_at_fermi_level_per_eV_per_atom": 0.26, "unenhanced_sommerfeld_coefficient_mJ_per_K2_per_mol_of_atoms": 0.6, "density_g_per_cm3": 8.93, "volume_Å3_per_atom": 12.91, "magnetic_order": "none", "formation_energy_with_spin_orbit_eV_per_atom": -0.801, "band_gap_with_spin_orbit_eV": 0.0, "states_at_fermi_level_with_spin_orbit_per_eV_per_atom": 0.26, "dimensions_of_bonding": 3, "is_polar": false, "nearest_neighbours_Å": {"Pd–O": 1.97, "Bi–O": 2.25}, "neighbours": {"Bi": "7 O at 2.25 to 2.75 Å", "Pd1": "6 O (4 at 2.02 and 2 at 2.09 Å) [PdO₆ octahedron, angles 80 to 100°]", "Pd2": "4 O (2 at 1.97 and 2 at 2.05 Å) [PdO₄ square, angles 84 to 96°]", "Pd3 and Pd4": "4 O at 1.98 to 2.05 Å and 2 Pd at 2.87 Å [PdO₄ square, angles 81 to 99°]", "O1 and O4": "2 Pd at 1.98 to 2.09 Å and 2 Bi at 2.28 to 2.56 Å", "O2": "3 Pd (1 at 1.97, 1 at 1.99 and 1 at 2.02 Å) and 1 Bi at 2.67 Å", "O3": "2 Pd at 2.04 and 2.05 Å and 2 Bi at 2.25 and 2.75 Å"}, "shortest_distances_of_other_pairs_Å": {"Bi–Pd": 3.3, "Bi–Bi": 3.75}, "lowest_mixture_of_other_formulas": [{"formula": "BiPd6O8", "space_group": "Fm-3m", "share_of_atoms": 0.521, "formation_energy_eV_per_atom": -0.719, "structure_is_by_analogy": true}, {"formula": "Bi3Pd3O11", "space_group": "Pn-3", "share_of_atoms": 0.263, "formation_energy_eV_per_atom": -0.884, "structure_is_by_analogy": true}, {"formula": "Bi2PdO4", "space_group": "P4/ncc", "share_of_atoms": 0.216, "formation_energy_eV_per_atom": -1.1, "structure_is_from": "the Materials Project"}], "energy_above_that_mixture_meV_per_atom": -17}, "structure": {"cell": {"a": 5.735, "b": 6.07, "c": 6.44, "alpha": 114.6, "beta": 95.96, "gamma": 111.5}, "sites": [["Bi", "2i", 0.3594, 0.7409, 0.6488], ["Pd", "1a", 0, 0, 0], ["Pd", "1b", 0, 0, 0.5], ["Pd", "1c", 0, 0.5, 0], ["Pd", "1e", 0.5, 0.5, 0], ["O", "2i", 0.0172, 0.3676, 0.2445], ["O", "2i", 0.141, 0.8962, 0.2273], ["O", "2i", 0.3355, 0.3615, 0.6462], ["O", "2i", 0.3746, 0.1456, 0.9916]], "relaxed_in": "r²SCAN", "before_relaxation": {"source": "a calculated one from the Materials Project", "space_group": "P-1", "cell": {"a": 5.7, "b": 6.092, "c": 6.413, "alpha": 114.53, "beta": 95.89, "gamma": 111.68}, "sites": [["Bi", "2i", 0.3614, 0.7416, 0.6454], ["Pd", "1a", 0, 0, 0], ["Pd", "1b", 0, 0, 0.5], ["Pd", "1c", 0, 0.5, 0], ["Pd", "1e", 0.5, 0.5, 0], ["O", "2i", 0.0196, 0.3705, 0.2464], ["O", "2i", 0.1436, 0.8954, 0.2275], ["O", "2i", 0.3388, 0.3608, 0.6437], ["O", "2i", 0.3768, 0.146, 0.9899]]}}, "notes_on_the_results": {"notes": ["The states at the Fermi level are averaged over about 0.1 eV. Its bands overlap so little that this average may be what gives it most of them, so they and the Sommerfeld coefficient are only rough.", "The formation energy is relative to rhombohedral Bi, fcc Pd (ferromagnetic in r²SCAN, unlike the real metal; the moments lower it by about 10 meV per atom) and O₂ molecules.", "Another structure of this formula, one from OQMD in space group I4_1/a, lies 1 meV per atom above the crystal, which counts as a tie, and its volume is about 4% smaller.", "The relaxed crystal is itself among the listed phases, one from the Materials Project, and the Materials Project or the COD lists a sample in its space group.", "Weak moments appear on a coarse mesh of k-points, but not on the finest.", "It has no gap, as the valence and conduction bands overlap, by at least 0.12 eV.", "With spin–orbit coupling it has no gap, as the valence and conduction bands overlap by at least 0.11 eV. Without it there is none, as they overlap by at least 0.12 eV. The two overlaps come from different k-points, so a change in them needn't all be the coupling's."]}, "run_times": {"relaxation_and_ground_state": ["r²SCAN single point, 19 runs: from 8 s (14 atoms, 120 k-points, spin-polarised, light settings) to 32 s (28 atoms, 72 k-points, spin-polarised, light settings) on 16 vCPUs, summing to 4.8 min.", "r²SCAN single point (14 atoms, 120 k-points, light settings): 15 s on 4 vCPUs (AMD EPYC).", "r²SCAN relaxation (14 atoms, 240 k-points, spin-polarised, 6 steps): 41 s on 16 vCPUs (AMD EPYC).", "r²SCAN single point (14 atoms, 576 k-points, spin-polarised): 2.5 min on 16 vCPUs (AMD EPYC).", "r²SCAN single point with band energies, 3 runs (14 atoms, 252 k-points): from 13 s (bands at 30 k-points) to 28 s (bands at 604 k-points) on 16 vCPUs (AMD EPYC), summing to 55 s.", "r²SCAN single point with density of states (14 atoms, 5×5×5 k-mesh, 10×10×10 k-mesh for the density of states): 17 s on 16 vCPUs (AMD EPYC).", "r²SCAN+SOC single point with density of states (14 atoms, 5×5×5 k-mesh, 10×10×10 k-mesh for the density of states): 2.1 min on 16 vCPUs (AMD EPYC).", "r²SCAN+SOC single point with band energies (14 atoms, 5×5×5 k-mesh, bands at 15 k-points): 21 s on 16 vCPUs (AMD EPYC).", "Together these used 3.1 vCPU-hours."]}}